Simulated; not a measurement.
{"material": "amorphous Si₅₅B₄₅ oxide", "family": "silicate glasses and oxynitrides", "design": {"base": "B", "second": "Si", "second_percent": 55, "third": null, "third_percent": 0, "fourth": null, "fourth_percent": 0, "nitrogen": 0}, "nominal_atomic_percent": {"B": 16.22, "O": 63.96, "Si": 19.82}, "method": "One cell of this glass, which learned potentials quenched from the melt and DFT then relaxed. One cell's values scatter about the glass's. Springs kept the hot anions from pairing. So fast a quench leaves more disorder than a real glass has, and the composition may really crystallise or unmix. VASP then calculated the cells in r²SCAN+rVV10 at one k-point, without spin. A cell counts as relaxed if no force is over 0.15 eV/Å. A learned potential proposes how the ions follow a strain or a field, and directions in which it slides are pinned. That can leave one cell's modulus a fifth too high. The moduli are Voigt's averages, an upper bound. Neighbours are counted within 1.32 times the cation's usual distance to its three nearest anions, and their means are over the cations. The mean bond length averages each kind of bond's median. The formation energy is from the elements' crystals and molecules, whose runs had their own cutoff and k-meshes, with no correction. The electrons' responses are plain r²SCAN's. The spectrum is of independent electrons on a finer mesh, with the empty bands raised by HSE06's shift. Tauc's line is fitted where α is 30,000 to 200,000 per cm, and no gap is given where it ends well below the cells' lowest transitions. The index is at 633 nm, from ε∞ in a finite field, with that spectrum's dispersion.", "check_against_measurements": {"summary": "Against measurements on dense films and bulk glasses of oxides and oxynitrides, this method's mean error, and its root-mean-square error in a change, were: density 1% low and 5% (45 cases); Young's modulus 18% low and 21% (29 cases); index 1% high and 3% (34 cases); dielectric constant κ 3% low and 37% (76 cases); Tauc gap 13% low and 23% (31 cases, and 1 with no value). Over amorphous materials of all sorts, they were 1% high and 2% for 50 bond lengths, and 1% high and 13% for 53 coordination numbers. No formation energy or thermal conductivity was compared.", "properties": {"density": {"bar": "met", "least_change_taken_as_resolved": "12%"}, "Young's modulus": {"bar": "missed, with an error in a change of 21% (23% among films), against a bar of 11% and 64% for predicting no change", "least_change_taken_as_resolved": "26%"}, "refractive index": {"bar": "missed, with an error in a change of 4.1% among films, against a bar of 3.5% and 19% for predicting no change", "least_change_taken_as_resolved": "7%"}, "dielectric constant κ": {"bar": "missed, with an error in a change of 37% (45% among films), against a bar of 15% and 90% for predicting no change", "least_change_taken_as_resolved": "57%"}, "Tauc gap": {"bar": "missed, with an error in a change of 23%, against a bar of 9% and 39% for predicting no change", "least_change_taken_as_resolved": "26%"}, "mean bond length": {"bar": "missed, with an error in a change of 2.7% among films, against a bar of 2% and 22% for predicting no change", "least_change_taken_as_resolved": "4%"}, "mean coordination number": {"bar": "missed, with an error in a change of 13% (15% among films), against a bar of 10% and 69% for predicting no change", "least_change_taken_as_resolved": "17%"}}}, "atoms_in_the_cell": {"B": 16, "O": 64, "Si": 20}, "density_g_per_cm3": 2.14, "youngs_modulus_gpa": 35.915, "mean_coordination": 3.556, "mean_bond_length_angstrom": 1.522, "formation_energy_ev_per_atom": -2.785, "static_dielectric_constant": 3.702, "refractive_index": 1.479, "tauc_gap_ev": 8.023, "bulk_modulus_gpa": 21.105, "shear_modulus_gpa": 14.763, "electronic_dielectric_constant": 2.166, "hse06_gap_between_levels_at_gamma_ev": 7.418, "failures": [], "structure_from_the_learned_potential": {"cubic_cell_side_angstrom": 11.142, "positions_angstrom": {"B": [[10.22, 5.785, 4.506], [2.71, 4.928, 1.1], [6.141, 4.051, 8.859], [3.318, 8.87, 3.686], [6.931, 2.13, 7.508], [5.03, 7.434, 9.894], [4.706, 9.176, 5.783], [9.517, 6.913, 2.277], [2.906, 8.975, 7.431], [4.544, 5.106, 10.646], [7.779, 5.123, 1.828], [1.455, 4.19, 10.208], [9.156, 3.14, 6.391], [11.016, 0.275, 4.257], [9.29, 1.989, 4.086], [4.333, 1.676, 4.136]], "O": [[3.866, 8.458, 6.616], [0.112, 5.026, 4.973], [0.752, 5.905, 7.325], [9.386, 8.639, 10.472], [9.813, 8.195, 1.925], [6.779, 6.905, 4.71], [0.235, 3.667, 9.887], [9.666, 2.699, 5.187], [10.253, 6.3, 3.251], [9.943, 4.006, 7.095], [3.688, 2.708, 4.742], [11.076, 1.211, 10.67], [3.881, 3.836, 7.102], [2.016, 8.127, 8.017], [7.499, 4.249, 0.808], [8.037, 2.096, 3.532], [0.079, 9.969, 0.642], [9.774, 2.934, 1.02], [5.63, 4.525, 5.166], [2.67, 1.713, 8.327], [10.461, 10.619, 5.24], [6.484, 0.888, 7.177], [6.15, 10.366, 0.154], [2.444, 4.167, 9.259], [10.424, 8.073, 7.962], [2.837, 7.601, 3.804], [7.225, 4.899, 3.054], [4.244, 6.414, 10.326], [1.867, 10.865, 9.998], [0.264, 6.891, 9.757], [3.125, 5.24, 4.934], [5.643, 1.448, 4.455], [8.803, 8.564, 5.073], [6.831, 4.993, 8.161], [6.292, 7.24, 9.426], [4.548, 8.71, 10.0], [3.653, 0.938, 3.226], [9.166, 6.019, 5.362], [3.965, 4.623, 0.646], [4.333, 9.365, 4.483], [7.872, 11.016, 4.72], [4.876, 6.073, 3.162], [7.973, 2.684, 6.845], [2.467, 5.416, 2.345], [5.391, 4.304, 9.967], [7.332, 1.585, 0.598], [8.558, 6.222, 1.575], [6.579, 0.034, 2.507], [2.867, 10.33, 7.629], [8.875, 2.757, 9.983], [1.194, 0.161, 3.966], [5.883, 9.691, 6.223], [1.616, 4.661, 0.327], [7.61, 7.276, 7.127], [8.415, 10.226, 7.04], [8.758, 6.408, 9.304], [6.551, 9.959, 8.786], [6.215, 2.751, 8.484], [1.338, 3.444, 6.851], [4.392, 0.148, 9.559], [1.823, 0.602, 1.371], [2.773, 9.673, 2.733], [8.658, 10.454, 1.046], [10.227, 1.143, 3.548]], "Si": [[0.931, 0.089, 0.114], [4.098, 4.071, 5.51], [6.998, 0.863, 3.809], [7.358, 6.471, 8.503], [2.57, 3.265, 7.892], [3.298, 6.085, 3.556], [10.387, 2.657, 10.647], [5.41, 10.091, 9.908], [2.925, 0.217, 8.883], [9.753, 9.31, 0.751], [2.345, 0.094, 2.819], [0.23, 4.588, 6.547], [6.145, 5.584, 4.034], [0.702, 7.249, 8.191], [8.098, 7.213, 5.594], [6.827, 10.47, 7.296], [9.903, 7.53, 9.447], [8.942, 10.11, 5.512], [7.211, 0.031, 1.036], [8.238, 2.888, 0.376]]}}, "structure_relaxed_by_dft": {"cubic_cell_side_angstrom": 11.092, "positions_angstrom": {"B": [[10.191, 5.755, 4.47], [2.647, 4.904, 1.115], [6.066, 4.012, 8.786], [3.327, 8.855, 3.659], [6.89, 2.084, 7.449], [4.967, 7.376, 9.811], [4.739, 9.092, 5.76], [9.47, 6.853, 2.226], [2.947, 8.905, 7.429], [4.454, 5.058, 10.553], [7.71, 5.091, 1.781], [1.369, 4.187, 10.182], [9.109, 3.125, 6.336], [11.025, 0.308, 4.248], [9.274, 2.01, 3.997], [4.346, 1.72, 4.133]], "O": [[3.902, 8.384, 6.608], [0.134, 4.991, 4.933], [0.782, 5.863, 7.286], [9.361, 8.604, 10.406], [9.751, 8.149, 1.902], [6.775, 6.908, 4.677], [0.14, 3.687, 9.851], [9.585, 2.754, 5.096], [10.19, 6.236, 3.204], [9.9, 3.983, 7.053], [3.689, 2.724, 4.776], [11.012, 1.227, 10.637], [3.867, 3.881, 7.122], [2.05, 8.069, 8.02], [7.372, 4.209, 0.78], [8.031, 2.076, 3.401], [0.09, 9.934, 0.651], [9.643, 2.915, 1.023], [5.617, 4.548, 5.168], [2.693, 1.708, 8.29], [10.462, 10.612, 5.237], [6.439, 0.838, 7.132], [6.108, 10.218, 0.198], [2.372, 4.147, 9.243], [10.399, 8.013, 7.92], [2.801, 7.601, 3.771], [7.179, 4.896, 3.025], [4.151, 6.356, 10.184], [1.861, 10.834, 9.954], [0.279, 6.829, 9.726], [3.108, 5.261, 4.952], [5.662, 1.5, 4.442], [8.786, 8.564, 5.057], [6.773, 4.965, 8.114], [6.259, 7.184, 9.42], [4.488, 8.656, 9.902], [3.679, 1.002, 3.195], [9.162, 6.025, 5.351], [3.896, 4.619, 0.631], [4.348, 9.313, 4.468], [7.89, 11.042, 4.753], [4.84, 6.074, 3.156], [7.961, 2.605, 6.806], [2.429, 5.382, 2.369], [5.295, 4.237, 9.887], [7.202, 1.536, 0.596], [8.519, 6.162, 1.509], [6.561, 11.059, 2.548], [2.91, 10.265, 7.615], [8.756, 2.697, 9.931], [1.258, 0.196, 3.976], [5.935, 9.575, 6.189], [1.536, 4.635, 0.361], [7.581, 7.257, 7.11], [8.431, 10.185, 7.052], [8.723, 6.348, 9.271], [6.541, 9.892, 8.772], [6.146, 2.718, 8.393], [1.336, 3.399, 6.816], [4.398, 0.158, 9.554], [1.823, 0.645, 1.365], [2.812, 9.676, 2.701], [8.623, 10.419, 1.035], [10.24, 1.163, 3.518]], "Si": [[0.928, 0.111, 0.121], [4.088, 4.1, 5.528], [6.995, 0.873, 3.796], [7.32, 6.432, 8.475], [2.557, 3.259, 7.877], [3.261, 6.08, 3.557], [10.27, 2.645, 10.601], [5.385, 10.018, 9.879], [2.941, 0.219, 8.855], [9.715, 9.273, 0.74], [2.379, 0.144, 2.803], [0.242, 4.555, 6.507], [6.12, 5.591, 4.015], [0.733, 7.196, 8.165], [8.085, 7.209, 5.577], [6.829, 10.388, 7.278], [9.871, 7.469, 9.404], [8.949, 10.1, 5.519], [7.148, 11.077, 1.057], [8.11, 2.84, 0.371]]}}, "run_times": ["melt and quench on the learned potential PET-MAD-S 1.6, 6 runs (97 to 100 atoms): 2,860 to 4,270 s each on 4 vCPUs (AMD EPYC, Intel Xeon).", "r²SCAN+rVV10 relaxation in VASP, 6 runs (97 to 100 atoms): 281 to 829 s each on 16 vCPUs (AMD EPYC, Intel Xeon).", "r²SCAN response to a field in VASP, 4 runs (97 to 100 atoms): 679 to 1,193 s each on 16 vCPUs (AMD EPYC, Intel Xeon).", "r²SCAN response to a field in VASP (again, by damped steps, as the Born charges had missed their sum rule), 3 runs (100 atoms): 1,005 to 2,899 s each on 16 vCPUs (AMD EPYC, Intel Xeon).", "r²SCAN+rVV10 force constants in VASP, 4 runs (97 to 100 atoms): 400 to 661 s each on 16 vCPUs (AMD EPYC).", "r²SCAN+rVV10 elastic constants in VASP, 6 runs (97 to 100 atoms): 642 to 1,083 s each on 16 vCPUs (AMD EPYC, Intel Xeon).", "HSE06 levels in VASP, 4 runs (97 to 100 atoms): 73 to 115 s each on 16 vCPUs (AMD EPYC, Intel Xeon).", "r²SCAN optical spectrum in VASP, 4 runs (97 to 100 atoms): 381 to 436 s each on 16 vCPUs (AMD EPYC, Intel Xeon)."]}